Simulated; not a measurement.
{"formula": "Ag3AsS4", "space_group": "Pmn2_1", "property": "vacancy", "of": {"defect": "As vacancy", "ends_as": "S on As's site beside a vacancy of S", "charge": 0}, "method": {"name": "r²SCAN supercell, relaxed in a fixed cell", "program": "dft", "known_error": "In 25 pure metals the vacancy's energy was 0.3 eV from the measured one on average and up to 1.1 eV off, and five vacancies other than O's in compounds with a gap were 0.2 to 1.1 eV too low; no alloy or metallic compound was checked, and of magnetic compounds only two oxides, whose O vacancies were 0.3 and 0.9 eV too high."}, "notes": ["It is in a supercell of 64 atoms that repeats every 12.4 Å.", "In the compound the chemical potential of As is at most its element's, and wherever it is lower, the vacancy costs less by as much.", "This functional tends to spread electrons that may really be localised, with a distortion and a deep level, and no starting structure was made to localise a single one.", "Only the neutral defect was calculated, though in a crystal with a gap a charged one may cost less.", "The remaining notes are on the crystal's structure and ground state.", "r²SCAN puts Cu's and Ag's filled d levels too high, so such a compound's gap is typically 0.6 to 1.1 eV too narrow, and can close."], "caution": "Some of these results are doubtful; see the notes after them.", "values": {"formation_energy_with_its_atom_put_in_its_element_eV": 2.23, "the_same_with_no_atom_moved_eV": 5.47, "element_as": "black As (space group Cmce, not its usual form)", "change_of_net_moment_muB": null}, "structure": {"cell": {"a": 7.817, "b": 6.987, "c": 6.615}, "sites": [["Ag", "2a", 0, 0.1495, 0], ["Ag", "4b", 0.2327, 0.3096, 0.46], ["As", "2a", 0, 0.8143, 0.4792], ["S", "2a", 0, 0.1029, 0.6101], ["S", "2a", 0, 0.8132, 0.1485], ["S", "4b", 0.2294, 0.6592, 0.5839]], "relaxed_in": "r²SCAN", "starting_structure": "a measured one from the Crystallography Open Database"}, "ground_state": {"method": "r²SCAN", "program": "dft", "energy_above_hull_meV_per_atom": 0, "magnetic_order": "none"}, "notes_on_the_results": {"notes": ["Relaxing moves the nearest atoms: 4 S by 0.07 to 2.11 Å inwards. One S atom moves into the empty site and leaves its own, so the defect is an antisite beside a vacancy of S. The distances that shorten by 0.4 Å or more, to under 3.6 Å, are 3 S–S from 3.61 to 2.09 Å, 3 Ag–Ag from 3.69 to 3.04 Å, 2 Ag–Ag from 4.18 to 3.25 Å, 2 Ag–Ag from 3.84 to 3.42 Å and 2 Ag–Ag from 4.33 to 3.56 Å.", "It has no moment in this cell, where both spins share an odd number of electrons equally, though a lone vacancy would have at least one unpaired. The crystal's gap in r²SCAN is 0.85 eV, and the vacancy leaves 1.0 electrons in the conduction band or near it. Electrons or holes crowd the band of so small a cell, and an estimate of that, 0.35 eV, has been taken off the energy. Even so, the vacancy's energy can lie 0.5 eV from a lone one's.", "A learned potential (PET-OMat) gave DFT its first guess. It also pushed the atoms around this vacancy to look for other minima, and the lowest that it reached in that way led DFT to the same energy as another starting structure. Six further starting structures for DFT had a new bond or two between the vacancy's anions. Those gave no clearly lower form. Also relaxed: the same site from the undistorted crystal, 0.46 eV higher (its largest move is S's 2.03 Å, its shortest new contact is S–S at 2.05 Å and its highest filled level lies about 0.5 eV above the valence band); the same site from a starting structure with bonded anions, 0.56 eV higher (its largest move is S's 1.22 Å, its shortest new contact is S–S at 2.03 Å and its highest filled level lies about 0.5 eV above the valence band); the same site from a starting structure with bonded anions, 0.67 eV higher (its largest move is Ag's 1.61 Å, its shortest new contact is S–S at 2.03 Å and its highest filled level lies about 0.3 eV above the valence band); the same site from a starting structure with bonded anions, 0.75 eV higher; the same site from a starting structure with bonded anions, 1.17 eV higher."]}, "run_times": {"this_property": ["The learned potential PET-OMat, relaxations of a supercell with a vacancy (63 atoms, 1 defect position): 67 s on 16 vCPUs (Intel Xeon).", "r²SCAN relaxation in a fixed cell, 16 runs (2×2×2 k-mesh): from 55 s (63 atoms, 7 steps) to 4.3 min (63 atoms, spin-polarised, 13 steps) on 16 vCPUs (AMD EPYC), summing to 34 min.", "r²SCAN single point, 21 runs: from 29 s (63 atoms, 2×2×2 k-mesh) to 71 s (64 atoms, 3×3×3 k-mesh) on 16 vCPUs (AMD EPYC), summing to 19 min.", "r²SCAN single point, 3 runs: from 16 s (16 atoms, 32 k-points) to 5.5 min (63 atoms, 2×2×2 k-mesh, spin-polarised) on 4 vCPUs, summing to 6.4 min.", "Together these used 15 vCPU-hours.", "Its runs, timed or not, include those on the perfect crystal, but not any shared ones behind its element's energy."]}}